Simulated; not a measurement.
{"formula": "NaBaP3O6N3H3", "space_group": "C2/m", "property": "effective masses", "method": {"name": "r²SCAN without spin–orbit coupling or phonons, as the bare bands' conductivity masses, averaged over each edge's carriers at 300 K", "program": "The DFT code and BoltzTraP2 26.3.1", "known_error": "We have no test on bands as narrow as its holes', whose masses depend strongly on the functional, and whose real carriers often hop as small polarons, while in our tests the electrons' masses of 12 semiconductors were 8% off HSE06's."}, "notes": ["A carrier's mass is the harmonic mean over directions.", "The distance to the next band is the least at one k-point, among the states within 0.1 eV of the edge.", "Values are capped at 50 mₑ. A heavier mass is only rough, and the interpolation's noise can make it far too light.", "Coordinates of k are in the reciprocal axes of the conventional cell.", "The remaining notes are on the crystal's structure and ground state.", "The gap in r²SCAN is typically 20 to 30% too narrow, by our tests."], "values": {"electron_mass_mₑ": 0.52, "electron_masses_by_direction_mₑ": {"normal to the bc plane": 0.49, "along c": 0.52, "along b": 0.54}, "electron_density_of_states_mass_mₑ": 0.51, "effective_density_of_conduction_states_at_300_K_per_cm3": 9.1e+18, "conduction_bottom_at": "Γ", "distance_to_the_next_conduction_band_eV": 0.9, "hole_mass_mₑ": 3.2, "hole_masses_by_direction_mₑ": {"along b": 2.0, "at 2° from a": 2.4, "at 2° from the normal to the ab plane": "over 50"}, "hole_density_of_states_mass_mₑ": 4.8, "effective_density_of_valence_states_at_300_K_per_cm3": 2.7e+20, "valence_top_at": "zone-boundary point k = (0, 1, 0)", "distance_to_the_next_valence_band_eV": 0.32}, "structure": {"cell": {"a": 10.831, "b": 10.33, "c": 7.923, "beta": 115.48}, "sites": [["Na", "4g", 0, 0.1787, 0], ["Ba", "4i", 0.4311, 0, 0.1933], ["P", "4i", 0.1994, 0, 0.4152], ["P", "8j", 0.2061, 0.1427, 0.7409], ["O", "4i", 0.1084, 0, 0.208], ["O", "4i", 0.3512, 0, 0.4741], ["O", "8j", 0.1176, 0.2436, 0.7701], ["O", "8j", 0.1403, 0.3492, 0.1584], ["N", "4i", 0.166, 0, 0.8108], ["N", "8j", 0.1595, 0.1284, 0.5111], ["H", "4i", 0.0669, 0, 0.7951], ["H", "8j", 0.0787, 0.1831, 0.4251]], "relaxed_in": "r²SCAN", "starting_structure": "a measured one from the Crystallography Open Database"}, "ground_state": {"method": "r²SCAN", "program": "dft", "energy_above_hull_meV_per_atom": 0, "magnetic_order": "none"}, "notes_on_the_results": {"notes": ["Holes, whose edge lies at the zone-boundary point k = (0, 1, 0): 1.98 mₑ along b, 2.38 at 2° from a and 61 at 2° from the normal to the ab plane, with a harmonic mean of 3.18. Their density-of-states mass, with all bands and valleys, is 4.83 mₑ. At the edge's own wavevector, the next band lies 0.54 eV lower. Among the states within 0.1 eV of the edge, that vertical distance falls to about 0.32 eV."]}, "run_times": {"this_property": ["r²SCAN single point with band energies, 5 runs (34 atoms, 3×3×3 k-mesh): from 10 s (bands at 44 k-points) to 34 s (bands at 295 k-points) on 16 vCPUs (AMD EPYC), summing to 2.0 min.", "BoltzTraP2, band interpolation and Boltzmann transport (34 atoms, 3 bands, 436 irreducible k-points): 5 s on 4 vCPUs (AMD EPYC).", "Together these used 32 vCPU-minutes."]}}